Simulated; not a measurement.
{"formula": "TeSe2O6", "space_group": "R3", "property": "Bader charges", "method": {"name": "r²SCAN+rVV10, with Bader's analysis of the density", "program": "our DFT code", "known_error": "In our tests on over 100 crystals, our DFT code's and VASP's mean charges of an element differed by 0.01 e in the median, and by about 0.3 e at most, in perchlorates, where our DFT code's match a calculation with all the electrons."}, "notes": ["A Bader charge is not an oxidation state: in a salt it's usually smaller, and in an alloy it also counts how the atoms share the space.", "Our own script averages the atoms' charges, and gives any maximum of the density on a bond between two like atoms of a non-metal or metalloid to those atoms.", "The values leave out spin–orbit coupling.", "The remaining notes are on the crystal's structure and ground state.", "The gap in r²SCAN+rVV10 is typically 20 to 30% too narrow, by our tests.", "With spin–orbit coupling a gap in r²SCAN+rVV10 is usually too narrow, so it needn't be nearer the real one than the gap without."], "structure": {"cell": {"a": 5.047, "c": 18.81}, "sites": [["Te", "3a", 0, 0, 0], ["Se", "3a", 0, 0, 0.2242], ["Se", "3a", 0, 0, 0.4431], ["O", "9b", 0.0334, 0.6808, 0.9293], ["O", "9b", 0.0342, 0.3524, 0.0712]], "relaxed_in": "r²SCAN+rVV10", "starting_structure": "a calculated one from the Alexandria database"}, "values": {"mean_charges_e": {"Te": 2.55, "Se": 2.08, "O": -1.12}, "mean_basin_volumes_Å3": {"Te": 13.8, "Se": 15.5, "O": 15.4}}, "ground_state": {"method": "r²SCAN+rVV10", "program": "our DFT code", "energy_above_hull_meV_per_atom": 113, "magnetic_order": "none"}, "notes_on_the_results": {"notes": ["The remaining notes are on the crystal's structure and ground state.", "Another structure of this formula, one from OQMD in space group P2_1/c, whose strongest bonds, judged by their lengths, form a three-dimensional network, lies 34 meV per atom below the crystal."]}, "run_times": {"this_property": ["Our DFT code, r²SCAN+rVV10 single point with Bader charges (9 atoms, 320 k-points): 26 s on 4 vCPUs (AMD EPYC)."]}}